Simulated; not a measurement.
{"formula": "Sc11Nb3O24", "space_group": "P1", "property": "doping limits", "method": {"name": "r²SCAN supercells of the charged native defects, at one k-point, relaxed in VASP, given their energies by single points in our DFT code, corrected for their size, and set against HSE06's band edges", "program": "VASP 6.6.1 for the supercells' structures, with our DFT code for their energies, our DFT code for the band edges and the permittivity, and pydefect 0.10.1 for the correction", "known_error": "Where two crystals' limits differed by 0.75 eV or more, the one with the lower value had reached the higher measured carrier density in 26 of 26 p-type pairs, mostly against three oxides, and 36 of 47 n-type ones, and in wide gaps the limits can be too hopeful by 0.7 eV or more. Those tests had VASP's energies for the supercells, and not our DFT code's. The cells weren't relaxed again in our DFT code, which would usually change the energies only slightly."}, "notes": ["The limits are from vacancies of Sc, Nb and O; interstitial Sc, Nb and O; the antisites O on Sc, O on Nb, Sc on O, Nb on O, Nb on Sc and Sc on Nb. Of the sites of Sc and O, only three each were calculated. Net charges are in brackets, with any spin. With its electrons paired, each is taken at its usual charges, or, if it has none, at growing charges of both signs, up to one that is too great for it, and beyond 4 only as far as its ions' full charges lead. Unpaired electrons are tried where one of those states has a level for them. A listed state needn't be the defect's stable one anywhere in the gap, and at a high charge may include carriers that the host traps beside it. The supercell has 114 atoms, and its images lie 9.3 Å apart. There, at one mean-value k-point, away from Γ, VASP relaxed 165 defect structures with PBEsol, and then, with r²SCAN, each defect's best at each charge that it held. A relaxation stops, often at its first step in the second functional, once it is predicted to gain under 4 meV more in the first or 8 meV in the second, and that gain is counted. One that runs out of steps may have up to 50 meV left. The size correction (after Kumagai and Oba) uses a static permittivity of 25 to 35 by axis.", "A limit is the Fermi level at which the first of these native defects costs nothing, and says nothing of whether a dopant dissolves or is shallow.", "The remaining notes are on the crystal's structure and ground state.", "In a wide-gap oxide of Ti, V, Nb, Ta, Mo or W, the gap in r²SCAN is typically 0 to 15% below the measured edge of absorption, by our tests."], "caution": "Some of these results are doubtful; see the notes after them.", "structure": {"cell": {"a": 7.866, "b": 7.887, "c": 7.921, "alpha": 71.33, "beta": 72.25, "gamma": 72.31}, "sites": [["Sc", "1a", 0, 0, 0], ["Sc", "1a", 0.02, 0.7955, 0.6767], ["Sc", "1a", 0.1776, 0.3567, 0.8835], ["Sc", "1a", 0.2123, 0.1602, 0.5556], ["Sc", "1a", 0.3159, 0.971, 0.2177], ["Sc", "1a", 0.4994, 0.4954, 0.4864], ["Sc", "1a", 0.5347, 0.2833, 0.176], ["Sc", "1a", 0.6789, 0.8613, 0.3817], ["Sc", "1a", 0.7099, 0.6495, 0.0634], ["Sc", "1a", 0.8231, 0.4649, 0.7112], ["Sc", "1a", 0.8914, 0.1789, 0.3511], ["Nb", "1a", 0.0995, 0.5815, 0.2858], ["Nb", "1a", 0.3928, 0.6759, 0.8419], ["Nb", "1a", 0.6062, 0.0791, 0.7762], ["O", "1a", 0.0194, 0.2416, 0.7842], ["O", "1a", 0.0208, 0.3498, 0.4033], ["O", "1a", 0.0982, 0.1642, 0.1095], ["O", "1a", 0.1123, 0.9897, 0.4583], ["O", "1a", 0.1904, 0.8041, 0.1544], ["O", "1a", 0.2032, 0.8935, 0.7818], ["O", "1a", 0.2502, 0.5063, 0.0333], ["O", "1a", 0.2794, 0.5882, 0.6887], ["O", "1a", 0.3298, 0.4332, 0.3643], ["O", "1a", 0.3787, 0.2137, 0.6912], ["O", "1a", 0.4371, 0.0641, 0.3713], ["O", "1a", 0.4749, 0.1511, 0.0073], ["O", "1a", 0.52, 0.7443, 0.285], ["O", "1a", 0.5157, 0.8382, 0.8952], ["O", "1a", 0.588, 0.6626, 0.6169], ["O", "1a", 0.6056, 0.4887, 0.9466], ["O", "1a", 0.6918, 0.3027, 0.6441], ["O", "1a", 0.6911, 0.4024, 0.2686], ["O", "1a", 0.742, 0.9841, 0.5552], ["O", "1a", 0.7774, 0.0793, 0.1919], ["O", "1a", 0.8303, 0.9384, 0.8685], ["O", "1a", 0.8809, 0.7072, 0.1903], ["O", "1a", 0.9333, 0.5636, 0.8676], ["O", "1a", 0.9698, 0.6586, 0.5079]], "relaxed_in": "r²SCAN", "starting_structure": "a calculated one from the Materials Project"}, "values": {"host_band_gap_eV": 4.8, "p_type_limit_above_valence_band_eV": 2.16, "n_type_limit_below_conduction_band_eV": 0.92, "growth_for_these_limits": "the best for each doping"}, "ground_state": {"method": "r²SCAN", "program": "our DFT code", "energy_above_hull_meV_per_atom": 8, "magnetic_order": "none"}, "notes_on_the_results": {"notes": ["Aligned by the mean electrostatic potential, HSE06's valence-band top lies 0.67 eV below r²SCAN's, and its conduction-band bottom 0.46 eV above r²SCAN's, whose gap is 3.67 eV with the supercell's settings. HSE06 can make a gap this wide too narrow, and both limits too hopeful. In our tests the limits were up to 0.7 eV too hopeful in main-group oxides and nitrides, and the gaps fell shortest in salts, while those of titanates and a tantalate were about right. The chemical potentials are bounded by the crystal's competing phases, calculated in our DFT code with r²SCAN at 0 K, and by O₂ at 1000 K and 1 bar, with free energies from CODATA and the NIST-JANAF tables. Any lower form of its own formula is ignored. These energies put the crystal 8 meV per atom above its competing phases of other formulas, which is within the functional's error, so it is taken as level with them, which narrows the chemical potentials' range or fixes them.", "The formation energies and limits are from single points in our DFT code with r²SCAN, at the same k-point, on the structures that VASP relaxed in that functional. The elements' energies are our DFT code's too, as the chemical potentials are. The structures, the spins and the orbitals that decide which states count are VASP's. So are r²SCAN's own gap and band edges above.", "p-type limit: 2.16 eV, counted from the valence-band top into the gap. With the Fermi level there, Nb on Sc (2+) costs nothing. This is with chemical potentials, counted from the elements at 0 K, of −7.99 eV for Sc, −7.77 eV for Nb and −1.10 eV for O, in equilibrium with O₂ gas at 1000 K and 1 bar, solid Sc₂O₃ from the Materials Project and solid ScNbO₄ from the Materials Project.", "In that growth, with the Fermi level at the valence-band top, the formation energies, in the order in which the donors would pin it, are −4.32 eV for Nb on Sc (2+), −2.72 eV for the O vacancy (2+), −7.96 eV for Nb on O (7+), −3.47 eV for interstitial Nb (4+, spin 1/2), −5.17 eV for Nb on O (6+, spin 1/2), −4.10 eV for Sc on O (5+), −0.45 eV for Nb on Sc (+, spin 1/2), −1.80 eV for Nb on O (5+), −1.04 eV for Sc on O (4+, spin 1/2), 0.31 eV for interstitial Sc (2+, spin 1/2), 1.22 eV for Nb on O (4+, spin 1/2), 2.80 eV for Sc on O (3+), 4.68 eV for Nb on O (3+), 4.99 eV for O on Nb (3+), 5.91 eV for O on Nb (2+, spin 1/2), 7.95 eV for Nb on O (2+, spin 1/2), 5.50 eV for O on Sc (+), 7.44 eV for O on Nb (+), 11.65 eV for Nb on O (+) and 11.76 eV for Sc on O (+). The energy of interstitial Sc (3+) isn't given, since its structure may not be the lowest. The energy of interstitial Nb (5+) isn't given, since its structure may not be the lowest. For a lower form of Sc on O (5+) and a lower form of Nb on O (7+) there is only a rough estimate from PBEsol, by which each would pin the Fermi level later. Nb on Sc (2+) has 6 O at 1.92 to 2.13 Å, where Sc had 6 O at 2.01 to 2.20 Å.", "n-type limit: 0.92 eV, counted from the conduction-band bottom into the gap. With the Fermi level there, Sc on Nb (2−) costs nothing. This is with chemical potentials, counted from the elements at 0 K, of −3.78 eV for Sc, −0.74 eV for Nb and −3.91 eV for O, in equilibrium with solid Sc₂O₃ from the Materials Project, solid ScNbO₄ from the Materials Project and solid ScNb₃O₆ from our own calculations. The limit depends on how stable solid ScNb₃O₆ really is, for which only a predicted structure was used.", "In that growth, with the Fermi level at the conduction-band bottom, the formation energies, in the order in which the acceptors would pin it, are −1.84 eV for Sc on Nb (2−), −0.99 eV for the Nb vacancy (5−), −0.57 eV for the Sc vacancy (3−), −0.12 eV for O on Sc (5−), 2.97 eV for O on Nb (7−), 2.03 eV for the Nb vacancy (4−, spin 1/2), 2.70 eV for O on Sc (4−, spin 1/2), 4.86 eV for O on Nb (6−, spin 1/2), 4.28 eV for O on Nb (5−), 2.85 eV for the Sc vacancy (2−, spin 1/2), 4.47 eV for O on Sc (3−), 6.37 eV for O on Nb (4−, spin 1/2), 8.02 eV for Nb on O (3−), 8.96 eV for O on Nb (3−), 3.01 eV for interstitial O (−, spin 1/2), 7.02 eV for O on Sc (2−, spin 1/2), 8.06 eV for Nb on O (2−, spin 1/2), 5.57 eV for Nb on O (−), 11.75 eV for O on Nb (2−, spin 1/2), 9.93 eV for O on Sc (−) and 15.54 eV for O on Nb (−). The energy of interstitial O (2−) isn't given, since its structure may not be the lowest. Where a defect costs more at a greater charge, by these energies it never takes that charge with the Fermi level in the gap. Sc on Nb (2−) has 6 O at 2.06 to 2.17 Å, where Nb had 6 O at 1.94 to 2.08 Å.", "O on Sc (3+), O on Sc (2+) and O on Nb (4+) are left out, since each doesn't hold that charge here, and takes electrons from the valence band or from distant atoms. Sc on O (2+) and Sc on O (−) are left out, since each doesn't hold that charge here, and gives electrons to the conduction band or to distant atoms. Whether a defect holds a charge was tested only in PBEsol or r²SCAN, so a state that is left out might be held with the Fermi level between r²SCAN's band edge and HSE06's. One of the runs for O on Nb (2−, spin 1/2) gave no usable energy, so a cheaper form may have been missed. A hole or an electron in a wide orbital that is made of a band's own states is taken to move with that band's edge from r²SCAN to HSE06. The formation energies above include that change, which is 0.91 eV for Sc on O (+)."]}, "run_times": {"this_property": ["Our DFT code, r²SCAN single point (38 atoms, 3×3×3 k-mesh): 71 s on 4 vCPUs (AMD EPYC).", "Our DFT code, HSE06 single point with band energies (38 atoms, 12 k-points, bands at 3 k-points): 5.1 min on 16 vCPUs (Intel Xeon).", "Our DFT code, r²SCAN single point with band energies (38 atoms, 60 k-points, bands at 4 k-points): 29 s on 16 vCPUs (AMD EPYC).", "Our DFT code, r²SCAN DFPT Γ-point phonons, permittivity and Born charges with their ground state (38 atoms, 3×3×3 k-mesh, further k-points of its own for the field's response): 4.9 min on 16 vCPUs (AMD EPYC).", "pydefect, finite-size charge corrections, 208 runs: 2 to 5 s each on 4 vCPUs (AMD EPYC), summing to 10 min.", "Our DFT code, r²SCAN single point, 45 runs (1 k-point): from 48 s (115 atoms, charged cell) to 5.1 min (114 atoms, spin-polarised, charged cell) on 4 vCPUs (Intel Xeon), summing to 94 min.", "Its runs, timed or not, include those on the perfect crystal, and any on an element, but not those behind its hull of competing phases."]}}